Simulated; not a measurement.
{"formula": "C20H30MnN16O4S2", "space_group": "P-1", "property": "relaxed structure and formation energy", "method": {"name": "r²SCAN+rVV10", "program": "dft", "known_error": "On molecular and organic crystals with hydrogen in our tests, none with a Hubbard U, it put 14 formation energies 0.1 eV per atom below their measured enthalpies, and made volumes 5% too small, on average. Its competing phases and elements may have used any of our builds. Put on one zero, their energies agreed within 0.13 meV per atom in nine of ten, but about one magnetic run in fifty ended in another state."}, "notes": ["The hull is built from a list of measured and predicted phases of these elements, in the same method. Most of those were relaxed by a learned potential and then loosely by DFT, which in a few left the potential's cell as it was.", "In our tests the cohesive energies of 22 transition metals missed by 0.4 eV per atom on average, and a compound carries its elements' errors in proportion.", "The formation energy leaves out zero-point energy, which matters with so much hydrogen.", "An organic compound can lie far above the hull and still keep, since its bonds change only over high barriers.", "The groups are judged by their atoms' distances, and leave out bonds to metals.", "A label such as C1 counts that element's sites, in the structure's order.", "Our list of phases has no other structure of this formula, so none was compared.", "Without a U, the gap in r²SCAN+rVV10 of a compound with moments on an open d shell can be several times too narrow.", "r²SCAN+rVV10 can choose the wrong magnetic order, or give one to a crystal that really has none."], "caution": "Some of these results are doubtful; see the notes after them.", "structure": {"cell": {"a": 8.474, "b": 8.773, "c": 10.553, "alpha": 82.18, "beta": 84.38, "gamma": 69.79}, "sites": [["Mn", "1a", 0, 0, 0], ["C", "2i", 0.0342, 0.6686, 0.8796], ["C", "2i", 0.1199, 0.2154, 0.7578], ["C", "2i", 0.221, 0.1805, 0.1215], ["C", "2i", 0.2513, 0.8916, 0.3808], ["C", "2i", 0.2419, 0.9656, 0.7374], ["C", "2i", 0.2645, 0.3297, 0.5683], ["C", "2i", 0.291, 0.2875, 0.4313], ["C", "2i", 0.3017, 0.4293, 0.3345], ["C", "2i", 0.3346, 0.3801, 0.199], ["C", "2i", 0.3747, 0.7583, 0.0778], ["O", "2i", 0.0611, 0.7967, 0.5137], ["O", "2i", 0.326, 0.6866, 0.5489], ["N", "2i", 0.0422, 0.4202, 0.1636], ["N", "2i", 0.0709, 0.1819, 0.0933], ["N", "2i", 0.1251, 0.068, 0.8122], ["N", "2i", 0.2052, 0.3219, 0.1636], ["N", "2i", 0.2091, 0.7838, 0.4891], ["N", "2i", 0.2282, 0.2004, 0.6557], ["N", "2i", 0.2367, 0.8104, 0.0416], ["N", "2i", 0.3086, 0.0406, 0.6412], ["H", "2i", 0.0449, 0.3319, 0.7906], ["H", "2i", 0.1358, 0.968, 0.3365], ["H", "2i", 0.1676, 0.6245, 0.8937], ["H", "2i", 0.1577, 0.4416, 0.5801], ["H", "2i", 0.1865, 0.2509, 0.4102], ["H", "2i", 0.1848, 0.5337, 0.3393], ["H", "2i", 0.2763, 0.8343, 0.7528], ["H", "2i", 0.34, 0.8126, 0.3153], ["H", "2i", 0.3394, 0.0823, 0.1117], ["H", "2i", 0.3136, 0.9619, 0.4216], ["H", "2i", 0.3393, 0.4818, 0.1286], ["H", "2i", 0.3756, 0.3479, 0.599], ["H", "2i", 0.4042, 0.4701, 0.3538], ["H", "2i", 0.4069, 0.183, 0.4227], ["H", "2i", 0.4534, 0.2799, 0.1895], ["S", "2i", 0.4379, 0.3128, 0.8687]], "relaxed_in": "r²SCAN+rVV10", "before_relaxation": {"source": "a measured one from the Crystallography Open Database", "space_group": "P-1", "cell": {"a": 8.687, "b": 8.932, "c": 10.565, "alpha": 82.69, "beta": 84.3, "gamma": 70.62}, "sites": [["Mn", "1a", 0, 0, 0], ["C", "2i", 0.0418, 0.6657, 0.8759], ["C", "2i", 0.1248, 0.2103, 0.7607], ["C", "2i", 0.2039, 0.1887, 0.1217], ["C", "2i", 0.2468, 0.886, 0.3892], ["C", "2i", 0.2543, 0.9694, 0.746], ["C", "2i", 0.2624, 0.3257, 0.5714], ["C", "2i", 0.281, 0.2855, 0.4343], ["C", "2i", 0.2903, 0.4252, 0.3387], ["C", "2i", 0.3198, 0.3815, 0.2015], ["C", "2i", 0.3661, 0.7637, 0.0836], ["O", "2i", 0.0794, 0.7804, 0.5267], ["O", "2i", 0.3349, 0.6845, 0.5505], ["N", "2i", 0.0328, 0.422, 0.167], ["N", "2i", 0.0578, 0.1884, 0.0946], ["N", "2i", 0.1346, 0.0668, 0.8182], ["N", "2i", 0.1907, 0.3265, 0.1646], ["N", "2i", 0.2183, 0.7758, 0.4969], ["N", "2i", 0.2313, 0.1982, 0.6607], ["N", "2i", 0.2328, 0.8204, 0.0532], ["N", "2i", 0.3182, 0.0418, 0.65], ["H", "2i", 0.0518, 0.3079, 0.7875], ["H", "2i", 0.1421, 0.9641, 0.3648], ["H", "2i", 0.1563, 0.63, 0.8856], ["H", "2i", 0.1708, 0.4262, 0.5804], ["H", "2i", 0.1868, 0.2538, 0.417], ["H", "2i", 0.1868, 0.5149, 0.3463], ["H", "2i", 0.2894, 0.8566, 0.7636], ["H", "2i", 0.3, 0.826, 0.3166], ["H", "2i", 0.3031, 0.1032, 0.1119], ["H", "2i", 0.3174, 0.9415, 0.4143], ["H", "2i", 0.3249, 0.4758, 0.143], ["H", "2i", 0.3635, 0.3426, 0.5928], ["H", "2i", 0.38, 0.4615, 0.3594], ["H", "2i", 0.3815, 0.1936, 0.4228], ["H", "2i", 0.4265, 0.2963, 0.1925], ["S", "2i", 0.448, 0.3157, 0.8702]]}}, "values": {"formation_energy_eV_per_atom": -0.1, "energy_above_hull_meV_per_atom": 286, "cohesive_energy_eV_per_atom": 4.51, "band_gap_eV": 1.17, "gap_is_direct": true, "least_direct_gap_eV": 1.17, "density_g_per_cm3": 1.54, "volume_Å3_per_atom": 9.98, "magnetic_order": "ferromagnetic", "kind_of_order_is_decided_in_this_method": false, "net_moment_μB_per_formula_unit": 5.0, "covalent_groups_of_non_metals_per_formula_unit": {"C8H12N6": 2, "CH3NO2": 2, "CNS": 2}, "dimensions_of_bonding": 1, "is_polar": false, "nearest_neighbours_Å": {"C–H": 1.08, "C–N": 1.18, "O–N": 1.22, "C–S": 1.62, "Mn–N": 2.16}, "neighbours": {"Mn": "6 N (2 at 2.16, 2 at 2.25 and 2 at 2.26 Å) [MnN₆ octahedron]", "C1, C2, C3 and C5": "1 H at 1.08 Å and 2 N at 1.32 to 1.36 Å (N–C–N 110 to 114°)", "C4": "3 H (1 at 1.08 and 2 at 1.09 Å) and 1 N at 1.48 Å", "C6 and C9": "2 H at 1.09 Å (107 to 108° apart), 1 N at 1.46 Å and 1 C at 1.52 Å (N–C–C 111 to 112°)", "C7 and C8": "2 H at 1.09 to 1.10 Å (107 to 108° apart) and 2 C at 1.52 Å (C–C–C 111 to 113°)", "C10": "1 N at 1.18 Å and 1 S at 1.62 Å (N–C–S 179°)", "O1 and O2": "1 N at 1.22 Å", "N1 and N8": "1 C at 1.32 Å and 1 N at 1.35 Å (C–N–N 103°)", "N2 and N3": "2 C at 1.33 to 1.36 Å (103° apart) and 1 Mn at 2.25 to 2.26 Å", "N4 and N6": "2 C at 1.33 to 1.46 Å and 1 N at 1.35 Å", "N5": "2 O at 1.22 Å (124° apart) and 1 C at 1.48 Å", "N7": "1 C at 1.18 Å and 1 Mn at 2.16 Å (C–N–Mn 154°)", "H1, H2, H3, H4, H5, H6, H7, H8, H9, H10, H11, H12, H13, H14 and H15": "1 C at 1.08 to 1.10 Å", "S": "1 C at 1.62 Å"}, "lowest_mixture_of_other_formulas": [{"formula": "C3H6N6", "space_group": "P2_1/c", "share_of_atoms": 0.343, "formation_energy_eV_per_atom": -0.23}, {"formula": "NH4CH2O2N", "space_group": "Ibam", "share_of_atoms": 0.301, "formation_energy_eV_per_atom": -0.731, "structure_is_from": "the Materials Project"}, {"formula": "C", "share_of_atoms": 0.178}, {"formula": "(NH4)2S", "space_group": "Fm-3m", "share_of_atoms": 0.151, "formation_energy_eV_per_atom": -0.377, "structure_is_from": "OQMD"}, {"formula": "MnS", "space_group": "F-43m", "share_of_atoms": 0.027, "formation_energy_eV_per_atom": -1.103, "structure_is_from": "the Materials Project"}], "energy_above_that_mixture_meV_per_atom": 286}, "measured": ["Measured at 173 K: a = 8.687 Å, b = 8.932 Å, c = 10.565 Å, α = 82.69°, β = 84.30° and γ = 70.62° (Zhu et al., CrystEngComm, 2009; COD 7200966). The relaxed volume is 4.9% smaller. In the measured cell, the relaxed fractional coordinates put every atom but H within 0.23 Å of its measured place, and every H within 0.33 Å. A measured place of H is often rough, above all where it was found with X-rays, which hardly see H and put it too near the atom that it is bonded to."], "notes_on_the_results": {"notes": ["DFT reaches this structure both by itself and after a learned potential has taken the relaxation's first steps. No distortion of lower symmetry was looked for, except any that an order of spins or orbitals brings, so the crystal may be unstable against one.", "The strongest bonds, judged by their lengths, form chains and separate CH₃O₂N groups, and the shortest contact between those is N–H at 2.15 Å. That joins two of one kind of part, and not parts of different kinds. Between atoms other than H it is O–N at 3.16 Å.", "The formation energy is relative to antiferromagnetic δ-Mn (lower in r²SCAN+rVV10 than its usual form), graphite, O₂ molecules, N₂ molecules, H₂ molecules and orthorhombic S₈.", "The MnS in the mixture lies 13 meV per atom below its usual form, which is in space group Fm-3m (COD 9008675).", "The magnetic order is undecided, since the lowest states are too close to rank with confidence. The spins lie 8.5 Å or more apart and hardly couple, so they would be paramagnetic at all but the lowest temperatures.", "The band gap is direct, at the zone-boundary point k = (0.5, 0.5, 0). Both edges of the gap belong to the majority spin. The valence bands are as high at the zone-boundary point k = (0, 0.5, 0.5), to within 0.01 eV. Here k is in the reciprocal axes of the conventional cell."]}, "run_times": {"relaxation_and_ground_state": ["The learned potential PET-OMat, first guess at the structure, which DFT may not use (73 atoms): 1.7 min on 4 vCPUs (AMD EPYC).", "r²SCAN+rVV10 single point, 44 runs: from 11 s (73 atoms, 12 k-points, spin-polarised, light settings) to 2.1 min (73 atoms, 60 k-points, spin-polarised) on 16 vCPUs (AMD EPYC), summing to 27 min.", "r²SCAN+rVV10 relaxation, 16 runs (spin-polarised): from 24 s (73 atoms, 18 k-points, 2 steps) to 11 min (146 atoms, 30 k-points, 21 steps) on 16 vCPUs (AMD EPYC), summing to 48 min.", "r²SCAN+rVV10 single point with band energies, 2 runs (73 atoms, 60 k-points, spin-polarised): 87 s (bands at 61 k-points) and 1.8 min (bands at 71 k-points) on 16 vCPUs (AMD EPYC).", "Together these used 21 vCPU-hours."]}}